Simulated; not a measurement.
{"formula": "Mn5GaS8", "space_group": "F-43m", "property": "magnetic ground state among collinear orders", "method": {"name": "r²SCAN", "program": "dft", "known_error": "On metals of V to Ni other than oxides and halides in our tests, it told rightly whether a magnet has a net moment or is an antiferromagnet in 82 of 96, made strong magnets' net moments 14% too large on average, and gave moments to 13 of 22 that have no magnetic order. Its competing phases and elements may have used any of our builds. Put on one zero, their energies agreed within 0.13 meV per atom in nine of ten, but about one magnetic run in fifty ended in another state."}, "notes": ["The moments are spins alone, and a site's is that within a sphere whose radius is about 0.4 of its atom's shortest bond.", "A label such as Mn1 counts that element's sites, in the structure's order.", "The polarisation is averaged over about 0.1 eV.", "Moments that are too large can reverse the polarisation's sign, as they do in iron.", "Without a U, r²SCAN can turn an insulating sulfide or selenide with moments into a metal, as r²SCAN did GaV₄S₈ in our tests, though most such metals had no gap in HSE06 either.", "r²SCAN can give a metal moments that are too large, or that the real one lacks, and can choose the wrong order.", "r²SCAN's large moments on Mn made several metals' volumes over 5% too large in our tests."], "caution": "Some of these results are doubtful; see the notes after them.", "values": {"magnetic_order": "ferrimagnetic", "kind_of_order_is_decided_in_this_method": true, "net_moment_μB_per_formula_unit": 12.0, "magnetisation_T": 0.53, "site_moments_μB": {"Mn1": -3.95, "Mn2": 3.89, "Ga": 0.05, "S1": -0.05, "S2": -0.04}, "spin_polarisation_at_fermi_level_percent": 99, "list_of_orders": [{"order": "the ground state's order (spins opposed in none of the Mn2–Mn2 pairs at 3.58 Å, none at 3.65 Å and all of the Mn1–Mn2 pairs at 4.24 Å)", "energy_meV_per_magnetic_atom": -21}, {"order": "parallel spins", "energy_meV_per_magnetic_atom": 0}, {"order": "spins opposed in half of the Mn2–Mn2 pairs at 3.58 Å, half at 3.65 Å and 3/4 of the Mn1–Mn2 pairs at 4.24 Å", "energy_meV_per_magnetic_atom": 9.0}]}, "structure": {"cell": {"a": 10.184}, "sites": [["Mn", "4a", 0, 0, 0], ["Mn", "16e", 0.628, 0.628, 0.628], ["Ga", "4c", 0.25, 0.25, 0.25], ["S", "16e", 0.3818, 0.3818, 0.3818], ["S", "16e", 0.8668, 0.8668, 0.8668]], "relaxed_in": "r²SCAN", "starting_structure": "a calculated one from the Alexandria database"}, "ground_state": {"method": "r²SCAN", "program": "dft", "energy_above_hull_meV_per_atom": 32}, "notes_on_the_results": {"notes": ["By their coarse meshes of k-points, the list's energies can be several meV off.", "Spins are parallel out to 3.69 Å, and opposed in all of the Mn1–Mn2 pairs at 4.21 Å.", "This is the lowest state found from ten collinear starts. The list's distances and energies, per Mn, are from rougher runs with fewer k-points, on the structure relaxed from parallel spins. With the two compared states relaxed and with the full k-points, this state lies 30 meV per Mn below parallel spins. The list leaves out further states, from +11.4 up.", "The Mn ions lie on a symmetry axis and, by a rough count from the net moment, may have their d level partly filled, and no run started from a Jahn–Teller distortion that alternates from ion to ion. So r²SCAN could have missed a gap that needs such a distortion, or an order of the orbitals or charges.", "The minority spin has a gap of 0.38 eV, with the Fermi level within 0.05 eV of its upper edge."]}}